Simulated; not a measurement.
{"formula": "C4H6CdN8S2", "space_group": "P2_1/c", "property": "band gap", "method": {"name": "HSE06, without phonons or spin–orbit coupling, but for the values that name the coupling", "program": "dft"}, "notes": ["HSE06's band edges were sought on its k-mesh, at points where the ground state's bands lie at or near their edges, and where its own levels pointed to a narrower gap. So a place that symmetry doesn't fix is usually taken from those bands, and is only rough.", "Coordinates of k are in the reciprocal axes of the conventional cell."], "structure": {"cell": {"a": 11.32, "b": 5.297, "c": 7.716, "beta": 92.51}, "sites": [["Cd", "2a", 0, 0, 0], ["C", "4e", 0.1949, -0.0041, 0.6405], ["C", "4e", 0.3936, 0.6979, 0.2219], ["N", "4e", 0.1637, 0.2036, 0.5511], ["N", "4e", 0.2635, 0.1956, 0.9929], ["N", "4e", 0.3136, 0.5231, 0.1333], ["N", "4e", 0.3543, 0.1708, 0.5415], ["H", "4e", 0.354, 0.6152, 0.7188], ["H", "4e", 0.4087, 0.6374, 0.3562], ["H", "4e", 0.4761, 0.6973, 0.1547], ["S", "4e", 0.1106, 0.7227, 0.2434]], "relaxed_in": "r²SCAN+rVV10", "starting_structure": "a measured one from the Crystallography Open Database"}, "values": {"band_gap_eV": 4.26, "gap_type": "indirect", "valence_top_at": "near k = (0.5, 0.17, 0)", "conduction_bottom_at": "near k = (0.5, 0.47, −0.01)", "least_direct_gap_eV": 4.32, "least_direct_gap_at": "near k = (0.3, 0.32, 0.04)", "band_gap_with_spin_orbit_eV": 4.26}, "ground_state": {"method": "r²SCAN+rVV10", "program": "dft", "energy_above_hull_meV_per_atom": 290, "band_gap_eV": 3.48, "magnetic_order": "none"}, "notes_on_the_results": {"notes": ["Spin–orbit coupling doesn't change the gap in r²SCAN on this structure, and so is taken not to change HSE06's."], "on_the_method": {"known_error": "In our tests on crystals other than halides to which it gave 4 to 6 eV, HSE06 missed 14 measured band gaps by 0.4 eV on average, nearly always too narrow, and 28 edges of absorption by as much, either way."}}, "run_times": {"this_property": ["HSE06 single point with band energies (42 atoms, 18 k-points, bands at 9 k-points): 45 s on 16 vCPUs (AMD EPYC).", "r²SCAN single point (42 atoms, 24 k-points): 13 s on 4 vCPUs (AMD EPYC).", "r²SCAN single point (42 atoms, 105 k-points): 13 s on 16 vCPUs (AMD EPYC).", "r²SCAN single point with band energies, 4 runs (42 atoms, 24 k-points): from 9 s (bands at 15 k-points) to 15 s (bands at 44 k-points) on 16 vCPUs (AMD EPYC), summing to 51 s.", "r²SCAN+SOC single point with band energies (42 atoms, 24 k-points, with a search for the band edges over many further k-points): 25 s on 16 vCPUs (AMD EPYC).", "Together these used 37 vCPU-minutes.", "Of these, the runs added for a study of the band edges with spin–orbit coupling (methods run: r²SCAN, r²SCAN+SOC) used 25 vCPU-minutes.", "A calculation may also rest on runs that weren't added for it."]}}